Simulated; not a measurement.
{"formula": "ScGa5Al", "space_group": "P4/mmm", "property": "Bader charges", "method": {"name": "r²SCAN, with Bader's analysis of the density", "program": "our DFT code", "known_error": "In our tests on over 100 crystals, our DFT code's and VASP's mean charges of an element differed by 0.01 e in the median, and by about 0.3 e at most, in perchlorates, where our DFT code's match a calculation with all the electrons."}, "notes": ["Sites are numbered by element in the order of the structure's list, and are given only where an element's atoms differ by 0.05 e or more.", "A Bader charge is not an oxidation state: in a salt it's usually smaller, and in an alloy it also counts how the atoms share the space.", "Our own script averages the atoms' charges, and gives any maximum of the density on a bond between two like atoms of a non-metal or metalloid to those atoms.", "Electrons between the atoms, as in an electride, count as an atom's unless the density has a maximum there."], "structure": {"cell": {"a": 4.433, "c": 6.471}, "sites": [["Sc", "1a", 0, 0, 0], ["Ga", "1c", 0.5, 0.5, 0], ["Ga", "4i", 0, 0.5, 0.286], ["Al", "1b", 0, 0, 0.5]], "relaxed_in": "r²SCAN", "starting_structure": "a calculated one from the Alexandria database"}, "values": {"mean_charges_e": {"Sc": 1.46, "Ga": -0.59, "Al": 1.47}, "charges_of_unlike_sites_e": {"Ga1": -0.28, "Ga2": -0.66}, "mean_basin_volumes_Å3": {"Sc": 11.6, "Ga": 21.4, "Al": 8.7}}, "ground_state": {"method": "r²SCAN", "program": "our DFT code", "energy_above_hull_meV_per_atom": 99, "magnetic_order": "none"}, "run_times": {"this_property": ["Our DFT code, r²SCAN single point with Bader charges (7 atoms, 640 k-points): 18 s on 4 vCPUs (AMD EPYC)."]}}